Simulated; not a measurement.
{"formula": "NdCoAl4", "space_group": "Pmma", "property": "phonon-limited electrical resistivity", "method": {"name": "Harmonic phonons and their coupling to the electrons by linear response in r²SCAN, without spin–orbit coupling, and then the Boltzmann equation, whose result our own script scales to the converged plasma energy", "program": "our DFT code", "known_error": "In our tests it gave 0.35 to 1.6 times the measured resistivities of 37 compounds, and typically 0.85 times, but no crystal in those tests has 4f moments."}, "notes": ["The mesh of phonons stands for a supercell 11 Å wide. The electrons' smearing of 0.4 eV, with which the phonons were calculated, can hide a weak charge-density wave. For the sums over the Fermi surface, the phonons and their coupling were interpolated onto a much denser mesh.", "The resistivity that is given without an axis is the inverse of the conductivity's mean over directions, the mean free path is a mean too, and the plasma energy a root mean square.", "The 4f moments of Nd, which would scatter the carriers too, are left out.", "In our tests on 20 superconductors, λ in r²SCAN was typically 1.5 times the value inferred from experiment.", "The remaining notes are on the crystal's structure and ground state.", "Nd is calculated as trivalent, with its 4f electrons held in the core, so their moment and levels are left out. Its PAW file is pslibrary's, regenerated with an added f projector that was set by agreement with VASP."], "caution": "Some of these results are doubtful; see the notes after them.", "structure": {"cell": {"a": 7.644, "b": 4.011, "c": 6.858}, "sites": [["Nd", "2e", 0.25, 0, 0.3849], ["Co", "2e", 0.25, 0, 0.8174], ["Al", "2a", 0, 0, 0], ["Al", "2f", 0.25, 0.5, 0.0413], ["Al", "4j", 0.0712, 0.5, 0.7025]], "relaxed_in": "r²SCAN", "starting_structure": "a calculated one from the Materials Project"}, "values": {"resistivity_300K_microohm_cm": 65, "resistivity_by_axis_300K_microohm_cm": {"a": 66, "b": 71, "c": 59}, "resistivity_rise_300K_percent_per_K": 0.37, "resistivity_77K_microohm_cm": 9.1, "resistivity_of_8nm_wire_along_best_of_three_axes_300K_microohm_cm": 110, "current_weighted_mean_free_path_300K_nm": 12, "drude_lifetime_300K_fs": 20, "electronic_thermal_conductivity_by_wiedemann_franz_300K_W_per_m_K": 11, "plasma_energy_eV": 2.0, "plasma_energy_by_axis_eV": {"a": 2.0, "b": 1.8, "c": 2.1}, "root_mean_square_fermi_speed_1e6_m_per_s": 0.33, "states_of_both_spins_at_fermi_level_per_eV_per_atom": 0.24, "electron_phonon_coupling_lambda": 0.26, "transport_electron_phonon_coupling": 0.24, "phonon_energy_below_which_half_of_the_transport_coupling_lies_meV": 19, "phonon_energy_below_which_half_of_the_resistivity_at_77K_lies_meV": 13}, "ground_state": {"method": "r²SCAN", "program": "our DFT code", "energy_above_hull_meV_per_atom": 0, "magnetic_order_without_4f_moments": "none"}, "notes_on_the_results": {"notes": ["In μΩ cm, the resistivity is 1207 times the transport coupling, λ_tr, over the square of the plasma energy in eV, times 0.94 for how fully 300 K excites the phonons, and times 0.93 for the rest: the current favours the states that scatter least, and the bands change within kT of the Fermi level. The rise with temperature and the value at 77 K are by Ziman's formula, which at 77 K lay 10 to 80% above the full Boltzmann equation in our tests.", "The wire is a square one along a, the best of three directions at right angles, whose walls scatter every electron diffusely. Wires in other directions may differ: in our two tests on cubic metals, they gave up to 7% more in NiAl, and about twice as much in ReO₃.", "The mean free path isn't scaled to the converged plasma energy, and its convergence with the mesh for the Fermi surface wasn't checked. With an eighth of the points on the mesh for the Fermi surface, the resistivity comes out 1% lower, and changes by up to 3% along single directions, and the wire's differs by 2%. The full mesh's density of states is within 3% of the converged one. The phonons' own mesh wasn't refined. At q = (0.5, 0, 0), q = (0.5, 0, 0.5), q = (0.5, 0.5, 0) and q = (0.5, 0.5, 0.5) in the reciprocal axes of the cell that is given, where a distortion would double the primitive cell, the phonons are merely interpolated, so an instability there could be missed.", "The remaining notes are on the crystal's structure and ground state.", "Learned potentials relaxed some other structures of this formula and put them higher, and DFT didn't calculate them, so one may still be lower."]}, "run_times": {"this_property": ["Our DFT code, r²SCAN single point (12 atoms, 54 k-points): 8 s on 4 vCPUs (Intel Xeon).", "Our DFT code, r²SCAN single point (12 atoms, 450 k-points): 11 s on 16 vCPUs (Intel Xeon).", "Our DFT code, r²SCAN relaxation (12 atoms, 200 k-points, 3 steps): 11 s on 16 vCPUs (Intel Xeon).", "Our DFT code, r²SCAN DFPT electron–phonon coupling with its ground state, Boltzmann resistivity and Eliashberg equations (12 atoms, 216 k-points, 8-point q-mesh, 4,096-point fine k- and q-mesh): 85 min on 60 vCPUs (Intel Xeon).", "Together these used 85 vCPU-hours."]}}